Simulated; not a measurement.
{"formula": "AmVSi2O7", "space_group": "C2", "property": "relaxed structure and formation energy", "method": {"name": "r²SCAN+U (U = 1 eV on V)", "program": "dft", "known_error": "On oxides and halides with a U in our tests, it missed measured formation enthalpies by 0.03 eV per atom and volumes by 1% on average."}, "notes": ["DFT took every step of the relaxation. No distortion of lower symmetry was looked for, except any that an order of spins or orbitals brings, so the crystal may be unstable against one.", "The values with spin–orbit coupling rest on a further run, with no atom moved and the spins started along c. All the others leave it out. With Pa to Cm we haven't tested the coupling's effect on the formation energy against measurement, and it can differ much between functionals and between programs.", "The hull is built from a list of measured and predicted phases of these elements, in the same method. Most of those were relaxed by a learned potential and then loosely by DFT, which in a few left the potential's cell as it was.", "The energies of the metals with a U, and of O₂, F₂ and Cl₂, each have a shift that is fitted to measured formation enthalpies.", "The density takes Am's mass number as 243.", "A label such as O1 counts that element's sites, in the structure's order.", "Our list of phases has no other structure of this formula, so none was compared.", "Nearly all the compounds of Am from which the hull is built are copies of like elements' compounds, so a missing competing phase is likelier than usual.", "A partly filled 5f shell has several states in r²SCAN, and a calculation can end in one that is up to 0.1 eV per atom above the lowest, with another gap and another ranking of the magnetic orders. In our tests against measurement, r²SCAN bound trivalent americium too weakly, by about 0.8 eV for each Am atom, and tetravalent by 0.4. So it can make americium divalent where it really isn't.", "The moments on americium are the spins alone, without the orbital moment. In trivalent americium, the usual kind, the orbital moment cancels the spin, so americium may really have no moment.", "Americium has no stable isotope, so this crystal is radioactive.", "With spin–orbit coupling a gap in r²SCAN+U is usually too narrow, so it needn't be nearer the real one than the gap without.", "r²SCAN+U can choose the wrong magnetic order, or give one to a crystal that really has none."], "caution": "Some of these results are doubtful; see the notes after them.", "values": {"formation_energy_eV_per_atom": -3.032, "energy_above_hull_meV_per_atom": 45, "band_gap_eV": 0.48, "gap_is_direct": false, "least_direct_gap_eV": 0.58, "density_g_per_cm3": 5.83, "volume_Å3_per_atom": 11.97, "magnetic_order": "ferromagnetic", "kind_of_order_is_decided_in_this_method": true, "net_moment_μB_per_formula_unit": 8.0, "formation_energy_with_spin_orbit_eV_per_atom": -3.046, "band_gap_with_spin_orbit_eV": 0.35, "dimensions_of_bonding": 3, "is_polar": true, "nearest_neighbours_Å": {"Si–O": 1.61, "V–O": 1.96, "Am–O": 2.29}, "neighbours": {"Am": "8 O (6 at 2.29 to 2.58 and 2 at 2.95 Å)", "V": "6 O (2 at 1.96, 2 at 2.06 and 2 at 2.12 Å) [VO₆ octahedron, angles 81 to 107°]", "Si": "4 O at 1.61 to 1.66 Å [SiO₄ tetrahedron, angles 101 to 115°]", "O1": "2 Si at 1.66 Å (140° apart) and 2 Am at 2.95 Å", "O2 and O4": "1 Si at 1.61 to 1.63 Å, 1 V at 1.96 to 2.12 Å and 1 Am at 2.29 to 2.30 Å", "O3": "1 Si at 1.62 Å, 1 V at 2.06 Å (Si–O–V 148°) and 1 Am at 2.58 Å"}, "shortest_distances_of_other_pairs_Å": {"Si–Si": 3.13, "Am–Si": 3.27, "V–Si": 3.33, "Am–V": 3.38}, "lowest_mixture_of_other_formulas": [{"formula": "AmVSiO5", "space_group": "P-1", "share_of_atoms": 0.727, "formation_energy_eV_per_atom": -3.06, "structure_is_by_analogy": true}, {"formula": "SiO2", "space_group": "P3_221", "share_of_atoms": 0.273, "formation_energy_eV_per_atom": -3.12, "structure_is_from": "the Materials Project"}], "energy_above_that_mixture_meV_per_atom": 45}, "structure": {"cell": {"a": 6.766, "b": 8.506, "c": 4.642, "beta": 99.7}, "sites": [["Am", "2a", 0, 0, 0], ["V", "2a", 0, 0.6026, 0], ["Si", "4c", 0.2161, 0.2804, 0.4216], ["O", "2b", 0, 0.2137, 0.5], ["O", "4c", 0.1289, 0.7883, 0.2738], ["O", "4c", 0.1896, 0.4429, 0.2382], ["O", "4c", 0.2221, 0.6395, 0.7848]], "relaxed_in": "r²SCAN+U (U = 1 eV on V)", "before_relaxation": {"source": "a guess, made by putting other elements into another crystal's structure, with its cell estimated from like compounds, by learned potentials and a fit to DFT's volumes", "space_group": "C2", "cell": {"a": 6.717, "b": 8.506, "c": 4.615, "beta": 99.55}, "sites": [["Am", "2a", 0, 0, 0], ["V", "2a", 0, 0.6045, 0], ["Si", "4c", 0.2169, 0.2788, 0.4227], ["O", "2b", 0, 0.2084, 0.5], ["O", "4c", 0.1276, 0.7844, 0.271], ["O", "4c", 0.1855, 0.4421, 0.2392], ["O", "4c", 0.2165, 0.6377, 0.7856]]}}, "notes_on_the_results": {"notes": ["Through its 8 O, Am shares edges with 3 V and 2 Si, and corners with 2 Am and 6 Si. Through its 6 O, V shares edges with 3 Am, and corners with 6 Si. Through its 4 O, Si shares an edge with 1 Am, and corners with 3 Am, 3 V and 1 Si (Si–O–Si 140°).", "The formation energy is relative to distorted double hcp Am (antiferromagnetic in r²SCAN, unlike the real metal), V's fitted energy, diamond Si and O₂'s fitted energy.", "The relaxed crystal is itself among the listed phases, one built by analogy with a form of EuVSi₂O₇.", "Occupations of the d shells' natural orbitals, out of 1 for each spin, with U = 1 eV on V: V, majority 0.99, 0.98, 0.23, 0.20, 0.15 and minority 0.20, 0.18, 0.10, 0.07, 0.06.", "The electrons with a U may settle in several states, and this is the lowest that a search found in this cell.", "The band gap is indirect, from a point near k = (0.53, 0, −0.23) to a point near k = (0.52, 0, 0.17). Both edges of the gap belong to the majority spin. The least direct gap within one spin lies at a point near k = (0.56, 0, −0.11). r²SCAN puts the filled 5f levels of americium too high and the empty ones too low, so the real gap may be much wider than r²SCAN's, as it was by 1.5 to 2 eV in our tests of three dioxides. Here k is in the reciprocal axes of the conventional cell.", "Spin–orbit coupling changes the gap by at most a third, and on average narrows the direct gaps by under a third of the least one, so the bands are taken not to be inverted by it."]}, "run_times": {"relaxation_and_ground_state": ["r²SCAN+U single point, 9 runs (11 atoms, spin-polarised): from 32 s (48 k-points, light settings) to 71 s (75 k-points) on 4 vCPUs (Intel Xeon), summing to 7.3 min.", "r²SCAN+U single point, 16 runs (spin-polarised): from 13 s (22 atoms, 48 k-points, light settings) to 2.3 min (44 atoms, 96 k-points) on 16 vCPUs (Intel Xeon), summing to 12 min.", "r²SCAN+U search for the lowest filling of the orbitals, 2 runs (11 atoms, 24 k-points, spin-polarised, light settings): 26 to 63 s each on 4 vCPUs (Intel Xeon).", "r²SCAN+U relaxation, 2 runs (spin-polarised): 2.0 min (11 atoms, 160 k-points, 8 steps) and 15 min (44 atoms, 45 k-points, 10 steps) on 16 vCPUs (Intel Xeon).", "r²SCAN+U single point with band energies, 2 runs (11 atoms, 384 k-points, spin-polarised): 79 s (bands at 269 k-points) and 1.7 min (bands at 30 k-points) on 16 vCPUs (Intel Xeon).", "r²SCAN+U single point with band energies (11 atoms, 96 k-points, bands at 21 k-points, spin-polarised): 1.9 min on 4 vCPUs (Intel Xeon).", "r²SCAN+U+SOC single point with band energies, 2 runs (11 atoms, 96 k-points): 1.7 min (bands at 21 k-points) and 5.5 min (with a search for the band edges over many further k-points) on 16 vCPUs (Intel Xeon).", "Together these used 11 vCPU-hours."]}}